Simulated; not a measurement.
{"formula": "Sn2O3", "space_group": "R-3", "property": "dielectric response", "method": {"name": "r²SCAN perturbation theory for the field, and r²SCAN+rVV10 finite displacements for the vibrations, at 0 K", "program": "dft", "known_error": "In our tests against measurements, in r²SCAN, electronic permittivities of main-group and closed-shell compounds were typically 4% too high (65 crystals), and static ones under 20 were 4% off (85, mostly measured at room temperature)."}, "notes": ["The indices and the reflectance, at normal incidence, hold well below the gap and above the vibrations, and the polarisability is by Clausius and Mossotti's relation. A single permittivity is a mean over directions, and the single index and the reflectance follow from the mean electronic permittivity. The principal indices are listed lowest first, and the birefringence is their spread.", "Tensors have x along a and y in the plane of a and b, and a Born tensor is that of the atom at its site's listed position, with a row for each direction of the field. An element's sites are numbered in the structure's order.", "The listed frequencies are harmonic, at Γ and transverse, with each degenerate set given once. Stability away from Γ wasn't calculated.", "The values leave out spin–orbit coupling.", "The remaining notes are on the crystal's structure and ground state.", "The gap in r²SCAN+rVV10 is typically 20 to 30% too narrow, by our tests."], "caution": "The crystal's structure or ground state is in some doubt; see the notes after the results.", "structure": {"cell": {"a": 5.314, "c": 20.602}, "sites": [["Sn", "6c", 0, 0, 0.1072], ["Sn", "6c", 0, 0, 0.3331], ["O", "18f", 0.0009, 0.3472, 0.0541]], "relaxed_in": "r²SCAN+rVV10", "starting_structure": "a calculated one from the Open Quantum Materials Database"}, "values": {"static_permittivity": 9.23, "electronic_permittivity": 4.37, "ionic_permittivity": 4.87, "refractive_index": 2.09, "principal_refractive_indices": [2.024, 2.122, 2.122], "birefringence": 0.098, "reflectance_below_the_gap": 0.124, "electronic_polarisability_Å3_per_formula_unit": 10.6, "static_permittivity_tensor": [[10.0, 0, 0], [0, 10.0, 0], [0, 0, 7.61]], "electronic_permittivity_tensor": [[4.5, 0, 0], [0, 4.5, 0], [0, 0, 4.1]], "born_charges_e": [{"site": "Sn1", "mean": 2.67, "tensor": [[2.65, 0, 0], [0, 2.65, 0], [0, 0, 2.7]]}, {"site": "Sn2", "mean": 4.04, "tensor": [[4.45, 0.05, 0], [-0.05, 4.45, 0], [0, 0, 3.2]]}, {"site": "O", "mean": -2.23, "tensor": [[-2.15, 0.38, -0.53], [0.41, -2.59, 1.14], [-0.43, 0.87, -1.97]]}], "infrared_active_frequencies_cm-1": [169, 169, 283, 313, 466, 501, 541, 584], "permittivity_that_each_adds": [0.5, 0.39, 1.32, 0.03, 1.28, 0.71, 0.64, 0.0], "other_optical_frequencies_cm-1": [117, 123, 162, 199, 290, 341, 459, 525, 594, 653], "highest_polar_longitudinal_frequency_cm-1": 659}, "ground_state": {"method": "r²SCAN+rVV10", "program": "dft", "energy_above_hull_meV_per_atom": 85, "magnetic_order": "none"}, "notes_on_the_results": {"notes": ["Of the 4.87 that the ions add to the mean permittivity, 1.32 comes from the vibration at 283 cm⁻¹ (kinetic energy 88% O and 12% Sn), 1.28 from that at 466 cm⁻¹ (97% O) and 0.71 from that at 501 cm⁻¹ (91% O). The lowest vibration that adds 0.1 or more is at 169 cm⁻¹ (71% Sn and 29% O), and adds 0.50. The polar vibrations' mean frequency, weighted by what each adds and taken over inverse squares, is 288 cm⁻¹.", "The lowest optical vibration's kinetic energy is 97% Sn, and the highest one's 98% O.", "The structure's symmetry forbids piezoelectricity.", "The remaining notes are on the crystal's structure and ground state.", "Only estimates put some other structures of this formula higher, so one may still be lower. They rest partly on a stored DFT result in the DFT code's r²SCAN, shifted by a fit to the scale of the DFT code's r²SCAN+rVV10, and partly on a structure that a learned potential relaxed, and DFT didn't."]}, "run_times": {"this_property": ["r²SCAN+rVV10 finite-difference Γ-point phonons with their ground state (10 atoms, 81 k-points): 32 s on 16 vCPUs (AMD EPYC).", "r²SCAN DFPT permittivity and Born charges with their ground state (10 atoms, 81 k-points, further k-points of its own for the field's response): 30 s on 4 vCPUs (Intel Xeon Platinum 8259CL).", "Together these used 11 vCPU-minutes."]}}